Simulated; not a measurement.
{"formula": "TlAg2ScF6", "space_group": "R-3", "property": "electric field gradients and quadrupole couplings", "method": {"name": "r²SCAN", "program": "dft", "known_error": "In our tests on 74 crystals, 83 quadrupole couplings of various elements lay typically 10% from the measured ones, and within 25% four times in five, though small ones can be far off."}, "notes": ["The gradients are for atoms at rest. Vzz is the tensor's principal value of largest size. A coupling is the size of eQVzz/h, for the isotope's tabulated quadrupole moment Q (Stone, IAEA, INDC(NDS)-0833, 2021).", "Spin–orbit coupling is left out, which can move the gradients at and beside Tl. In our tests it moved some heavy elements' by next to nothing, and Bi's in Bi₂Se₃ by over half.", "We haven't compared a gradient at Tl with measurement, so the known error doesn't cover it.", "The remaining notes are on the crystal's structure and ground state.", "r²SCAN puts Cu's and Ag's filled d levels too high, so such a compound's gap is typically 1 to 2 eV too narrow, and can close.", "With spin–orbit coupling a gap in r²SCAN is usually too narrow, so it needn't be nearer the real one than the gap without."], "structure": {"cell": {"a": 6.252, "c": 14.948}, "sites": [["Tl", "3a", 0, 0, 0], ["Ag", "6c", 0, 0, 0.2763], ["Sc", "3b", 0, 0, 0.5], ["F", "18f", 0.0139, 0.2678, 0.4204]], "relaxed_in": "r²SCAN", "starting_structure": "a calculated one from the Alexandria database"}, "values": {"sites": {"Tl": {"Vzz_1e21_V_per_m2": 6.0, "asymmetry": 0.0}, "Ag": {"Vzz_1e21_V_per_m2": 6.82, "asymmetry": 0.0}, "Sc": {"Vzz_1e21_V_per_m2": -0.46, "asymmetry": 0.0, "Vzz_axis": "along c", "isotope": "45Sc", "quadrupole_coupling_size_MHz": 2.45, "highest_NQR_line_MHz": 0.525}, "F": {"Vzz_1e21_V_per_m2": 3.46, "asymmetry": 0.4}}}, "ground_state": {"method": "r²SCAN", "program": "dft", "energy_above_hull_meV_per_atom": 38, "magnetic_order": "none"}, "run_times": {"this_property": ["r²SCAN single point with electric field gradients (10 atoms, 6×6×6 k-mesh): 17 s on 4 vCPUs (Intel Xeon)."]}}